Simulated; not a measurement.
{"formula": "Ag2AlGeSe4", "space_group": "I-4", "property": "electric field gradients and quadrupole couplings", "method": {"name": "r²SCAN+rVV10", "program": "dft", "known_error": "In our tests on 74 crystals, none a known magnet or with a U, 83 quadrupole couplings lay typically 10% from the measured ones, but small ones can be far off, and in four salts with nearly degenerate d orbitals Fe's Mössbauer splittings were mostly 1.6 to 3 times too large."}, "notes": ["The gradients are for atoms at rest. Vzz is the tensor's principal value of largest size. A coupling is the size of eQVzz/h, for the isotope's tabulated quadrupole moment Q (Stone, IAEA, INDC(NDS)-0833, 2021). A site's number counts its element's sites in the structure's order.", "The gradients are those of the magnetic state, whose order, uneven filling of the orbitals or slight distortion can give a site a gradient or an asymmetry that the structure's symmetry forbids. Where it makes a site's atoms differ, the largest is given. An NQR line leaves out the hyperfine field of that order, which would split it."], "caution": "Some of these results are doubtful; see the notes after them.", "values": {"sites": {"Ag1": {"Vzz_1e21_V_per_m2": 4.47, "asymmetry": 0.0}, "Ag2": {"Vzz_1e21_V_per_m2": 2.39, "asymmetry": 0.0}, "Al": {"Vzz_1e21_V_per_m2": 0.23, "asymmetry": 0.0, "Vzz_axis": "along c", "isotope": "27Al", "quadrupole_coupling_size_MHz": 0.802, "highest_NQR_line_MHz": 0.241}, "Ge": {"Vzz_1e21_V_per_m2": -0.53, "asymmetry": 0.0, "isotope": "73Ge", "quadrupole_coupling_size_MHz": 2.5, "highest_NQR_line_MHz": 0.417}, "Se": {"Vzz_1e21_V_per_m2": 16.6, "asymmetry": 0.81}}}, "structure": {"cell": {"a": 6.023, "c": 11.226}, "sites": [["Ag", "2a", 0, 0, 0], ["Ag", "2c", 0, 0.5, 0.25], ["Al", "2b", 0, 0, 0.5], ["Ge", "2d", 0, 0.5, 0.75], ["Se", "8g", 0.2267, 0.2382, 0.6203]], "relaxed_in": "r²SCAN+rVV10", "starting_structure": "a calculated one from the Alexandria database"}, "ground_state": {"method": "r²SCAN+rVV10", "program": "dft", "energy_above_hull_meV_per_atom": 100, "magnetic_order": "ferromagnetic", "kind_of_order_is_decided_in_this_method": false}, "notes_on_the_results": {"notes": ["By Löwdin's projections, Al's p orbital along the axis of Vzz holds 0.55 electrons, and the two across it 0.57 each on average. These counts move charge from anions to cations, so they compare only between sites with like neighbours, and to about 0.03 electron. In our tests an imbalance of under 0.2 electron followed the gradient poorly.", "At Ag1, Ag2, Ge and Se, a coarser mesh of k-points may change the gradient by up to a quarter, or by 0.04 × 10²¹ V/m² where it is small.", "Where the asymmetry is near 1, Vzz's sign and axis say little.", "The remaining notes are on the crystal's structure and ground state.", "The magnetic order is undecided, since no order with opposed spins was tried. DFT often gives a metal weak moments that the real one lacks, so this one's may not be real."]}, "run_times": {"this_property": ["r²SCAN+rVV10 single point with electric field gradients, 2 runs (8 atoms, spin-polarised): 2.2 min (972 k-points) and 4.4 min (2,000 k-points) on 16 vCPUs (Intel Xeon).", "r²SCAN+rVV10 single point (8 atoms, 432 k-points, spin-polarised): 97 s on 16 vCPUs (Intel Xeon).", "Together these used 2.2 vCPU-hours."]}}